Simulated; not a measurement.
{"formula": "BaMgIrIn2", "space_group": "P4/mmm", "property": "electric field gradients and quadrupole couplings", "method": {"name": "r²SCAN", "program": "dft", "known_error": "These runs use the DFT code's usual PAW data, as the ground state did."}, "notes": ["The gradients are for atoms at rest. Vzz is the tensor's principal value of largest size. A coupling is the size of eQVzz/h, for the isotope's tabulated quadrupole moment Q (Stone, IAEA, INDC(NDS)-0833, 2021).", "Spin–orbit coupling is left out, which can move the gradients at and beside Ir and In. In our tests it moved some heavy elements' by next to nothing, and Bi's in Bi₂Se₃ by over half.", "The gradients are those of the magnetic state, whose order, uneven filling of the orbitals or slight distortion can give a site a gradient or an asymmetry that the structure's symmetry forbids. Where it makes a site's atoms differ, the largest is given. An NQR line leaves out the hyperfine field of that order, which would split it."], "caution": "Some of these results are doubtful; see the notes after them.", "values": {"sites": {"Ba": {"Vzz_1e21_V_per_m2": 0.8, "asymmetry": 0.0, "isotope": "137Ba", "quadrupole_coupling_size_MHz": 4.54, "highest_NQR_line_MHz": 2.27}, "Mg": {"Vzz_1e21_V_per_m2": -4.82, "asymmetry": 0.0, "isotope": "25Mg", "quadrupole_coupling_size_MHz": 23.2, "highest_NQR_line_MHz": 6.96}, "Ir": {"Vzz_1e21_V_per_m2": 5.43, "asymmetry": 0.0, "Vzz_axis": "along c (towards a neighbouring Mg)", "isotope": "191Ir", "quadrupole_coupling_size_MHz": 107, "highest_NQR_line_MHz": 53.6}, "In": {"Vzz_1e21_V_per_m2": -34.2, "asymmetry": 0.31, "isotope": "115In", "quadrupole_coupling_size_MHz": 639, "highest_NQR_line_MHz": 106}}}, "structure": {"cell": {"a": 5.188, "c": 5.111}, "sites": [["Ba", "1a", 0, 0, 0], ["Mg", "1c", 0.5, 0.5, 0], ["Ir", "1d", 0.5, 0.5, 0.5], ["In", "2e", 0, 0.5, 0.5]], "relaxed_in": "r²SCAN", "starting_structure": "a calculated one from the Alexandria database"}, "ground_state": {"method": "r²SCAN", "program": "dft", "energy_above_hull_meV_per_atom": 93, "magnetic_order": "ferromagnetic"}, "notes_on_the_results": {"notes": ["At Ir, a coarser mesh of k-points changes the gradient by 8%.", "By Löwdin's projections in the DFT code, Ir's d orbitals hold 8.34 electrons, and dxy + dx²−y² − (dxz + dyz)/2 − dz² is −0.27, with z along the axis of Vzz. These counts move charge from anions to cations, so they compare only between sites with like neighbours, and to about 0.03 electron. A positive imbalance makes Vzz more positive, but uneven p orbitals, which aren't counted, often outweigh it.", "The gradient at Ir is less sure than the known error says.", "At Ba, Mg and In, a coarser mesh of k-points may change the gradient by up to a quarter, or by 0.04 × 10²¹ V/m² where it is small.", "The remaining notes are on the crystal's structure and ground state.", "DFT often gives a metal weak moments that the real one lacks, so this one's may not be real."]}, "run_times": {"this_property": ["r²SCAN single point with electric field gradients (5 atoms, 2,662 k-points, spin-polarised): 3.2 min on 4 vCPUs (Intel Xeon).", "r²SCAN single point with electric field gradients on a coarser k-mesh as a check (5 atoms, 1,296 k-points, spin-polarised): 94 s on 4 vCPUs (Intel Xeon).", "r²SCAN single point (5 atoms, 640 k-points, spin-polarised): 67 s on 4 vCPUs (Intel Xeon).", "Together these used 23 vCPU-minutes."]}}